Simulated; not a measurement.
{"material": "TaIr", "structure_type": "space group Pmma", "space_group": "Pmma (51)", "method": "Plane-wave PAW DFT, on a perfect, fully ordered crystal. r²SCAN, PBEsol and RPBE each relaxed it at 0 K within its space group, and searched its primitive cell for a lower electronic or magnetic state. Each keeps its own lattice. The main method is r²SCAN, whose lattice and moments any further method takes, with no such search. Spin–orbit coupling is left out unless it's named. Each film or square line is a flawless single crystal at 295 K, with the bulk's bands, and with walls that are assumed to scatter every electron diffusely. Grain boundaries, liners, surface states and confinement are left out, so the narrowest widths only show that model's limit. It's solved in the relaxation-time approximation, in which each state takes the transport time of the nearest patch of the Fermi surface in the bulk's full Boltzmann solution for scattering by phonons. A mean is over 192 evenly spread orientations, as for long grains in series.", "lab_check": "This model passed its lab check on elemental metals' films. With diffuse faces the main method differed from 16 measured rises in resistivity of thin single-crystal films, of 6 elemental metals and nearly all from one laboratory, by 39% on average (12 too low), where our limit for passing is 50%, and gave about half of the one magnet's. It differed from 12 less certain values by a factor of 1.5 on average. An earlier study of this model missed a stricter limit on more films. Lines are unchecked. No compound has a firm check.", "conventional_cell_by_method": {"r²SCAN": {"a_A": 13.781, "b_A": 2.8606, "c_A": 4.8286}, "PBEsol": {"a_A": 13.7048, "b_A": 2.8455, "c_A": 4.8109}, "RPBE": {"a_A": 13.9215, "b_A": 2.8911, "c_A": 4.8799}}, "primitive_cell_in_r²SCAN": {"vectors_A": [[13.781, 0.0, 0.0], [0.0, 2.8606, 0.0], [0.0, 0.0, 4.8286]], "fractional_sites": [["Ta", 0.25, 0.0, 0.0548], ["Ta", 0.75, 0.0, 0.9452], ["Ta", 0.0856, 0.0, 0.6755], ["Ta", 0.4144, 0.0, 0.6755], ["Ta", 0.9144, 0.0, 0.3245], ["Ta", 0.5856, 0.0, 0.3245], ["Ir", 0.25, 0.5, 0.5438], ["Ir", 0.75, 0.5, 0.4562], ["Ir", 0.082, 0.5, 0.177], ["Ir", 0.418, 0.5, 0.177], ["Ir", 0.918, 0.5, 0.823], ["Ir", 0.582, 0.5, 0.823]]}, "doubts": ["Some of these results are doubtful; see the notes after them."], "largest_difference_from_a_fuller_solution_on_the_Cartesian_axes_at_5_to_20_nm_percent": {"PBEsol": 1.5}, "widths_nm": [2, 3, 4, 5, 7, 10, 15, 20, 30, 50], "mean_resistivity_uohm_cm": {"PBEsol": {"bulk": 32.0, "film": [56.9, 48.8, 44.6, 42.0, 39.1, 36.8, 35.1, 34.3, 33.5, 32.9], "line": [81.3, 64.8, 56.5, 51.5, 45.7, 41.4, 38.2, 36.6, 35.0, 33.8]}}, "least_and_most_of_the_orientations_tried_in_PBEsol_uohm_cm": {"film": {"5 nm": [28.0, 57.6], "10 nm": [26.5, 51.4], "20 nm": [25.7, 48.1]}, "line": {"5 nm": [32.9, 66.0], "10 nm": [29.1, 55.6], "20 nm": [27.1, 50.2]}}, "by_top_face_in_PBEsol_uohm_cm": {"(001), with the current along [010]": {"film": {"5 nm": 30.1, "10 nm": 27.7, "20 nm": 26.4}, "line": {"5 nm": 32.9, "10 nm": 29.1, "20 nm": 27.1}}, "(001), with the current at right angles to [010]": {"film": {"5 nm": 57.6, "10 nm": 51.4, "20 nm": 48.1}, "line": {"5 nm": 65.6, "10 nm": 55.2, "20 nm": 50.0}}, "(100), with the current along [010]": {"film": {"5 nm": 28.0, "10 nm": 26.5, "20 nm": 25.7}, "line": {"5 nm": 32.9, "10 nm": 29.1, "20 nm": 27.1}}, "(100), with the current at right angles to [010]": {"film": {"5 nm": 32.1, "10 nm": 28.9, "20 nm": 27.4}, "line": {"5 nm": 39.1, "10 nm": 32.3, "20 nm": 29.0}}, "(010), with the current along [001]": {"film": {"5 nm": 32.4, "10 nm": 29.2, "20 nm": 27.6}, "line": {"5 nm": 39.1, "10 nm": 32.3, "20 nm": 29.0}}, "(010), with the current at right angles to [001]": {"film": {"5 nm": 53.1, "10 nm": 49.0, "20 nm": 47.0}, "line": {"5 nm": 65.6, "10 nm": 55.2, "20 nm": 50.0}}, "(110), with the current along [001]": {"film": {"5 nm": 32.6, "10 nm": 29.3, "20 nm": 27.6}, "line": {"5 nm": 39.2, "10 nm": 32.4, "20 nm": 29.1}}, "(110), with the current at right angles to [001]": {"film": {"5 nm": 53.5, "10 nm": 48.7, "20 nm": 46.4}, "line": {"5 nm": 65.6, "10 nm": 54.8, "20 nm": 49.3}}, "(101), with the current along [010]": {"film": {"5 nm": 30.1, "10 nm": 27.7, "20 nm": 26.3}, "line": {"5 nm": 33.1, "10 nm": 29.2, "20 nm": 27.2}}, "(101), with the current at right angles to [010]": {"film": {"5 nm": 56.4, "10 nm": 49.6, "20 nm": 46.1}, "line": {"5 nm": 64.0, "10 nm": 53.3, "20 nm": 48.0}}, "(011), with the current along [01-1]": {"film": {"5 nm": 37.0, "10 nm": 31.1, "20 nm": 28.2}, "line": {"5 nm": 42.3, "10 nm": 33.6, "20 nm": 29.5}}, "(011), with the current at right angles to [01-1]": {"film": {"5 nm": 55.3, "10 nm": 50.0, "20 nm": 47.4}, "line": {"5 nm": 66.0, "10 nm": 55.6, "20 nm": 50.2}}, "(111), with the current along [01-1]": {"film": {"5 nm": 36.9, "10 nm": 31.0, "20 nm": 28.2}, "line": {"5 nm": 42.4, "10 nm": 33.7, "20 nm": 29.5}}, "(111), with the current at right angles to [01-1]": {"film": {"5 nm": 55.1, "10 nm": 49.6, "20 nm": 46.9}, "line": {"5 nm": 65.8, "10 nm": 55.1, "20 nm": 49.7}}}, "no_result": {"r²SCAN": "Its harmonic phonons have imaginary modes, of up to 6i meV, beside which the resistivity has no converged value. With any such modes left out, the bulk's mean came to 45 µΩ cm at 295 K, which may be far off.", "RPBE": "Its harmonic phonons have imaginary modes, of up to 1.9i meV, beside which the resistivity has no converged value. With any such modes left out, the bulk's mean came to 40.2 µΩ cm at 295 K, which may be far off.", "r²SCAN with spin–orbit coupling": "Its harmonic phonons have imaginary modes, of up to 5.4i meV, beside which the resistivity has no converged value. With any such modes left out, the bulk's mean came to 57.7 µΩ cm at 295 K, which may be far off."}, "mean_resistivity_of_a_10_nm_line": {"over_copper's_in_the_same_functional": {"PBEsol": 5.16}}, "mean_resistivity_of_a_5_nm_line": {"over_copper's_in_the_same_functional": {"PBEsol": 3.59}}, "notes_on_the_results": {"doubts": ["In r²SCAN and r²SCAN with spin–orbit coupling the program warned that its phonons hadn't converged with their meshes.", "Its lattice has imaginary harmonic phonons at 295 K in r²SCAN, RPBE and r²SCAN with spin–orbit coupling, of up to 6i meV. Whether the real crystal keeps this structure wasn't calculated."]}, "run_times": ["r²SCAN relaxation of the crystal, with a search for lower electronic states, in the DFT code (12 atoms): 477 s on 32 vCPUs (Intel Xeon).", "PBEsol relaxation of the crystal, with a search for lower electronic states, in the DFT code (12 atoms): 263 s on 32 vCPUs (Intel Xeon).", "RPBE relaxation of the crystal, with a search for lower electronic states, in the DFT code (12 atoms): 231 s on 32 vCPUs (AMD EPYC 9755).", "r²SCAN phonons and phonon-limited resistivity, in the DFT code (12 atoms): 12,119 s on 32 vCPUs (AMD EPYC 9755).", "PBEsol phonons and phonon-limited resistivity, in the DFT code (12 atoms): 381 s on one H100.", "RPBE phonons and phonon-limited resistivity, in the DFT code (12 atoms): 6,473 s on 32 vCPUs (AMD EPYC 9755).", "r²SCAN with spin–orbit coupling phonons and phonon-limited resistivity, in the DFT code, in which at least one calculation stopped for want of memory: 414 s on 32 vCPUs (AMD EPYC 9755).", "r²SCAN with spin–orbit coupling phonons and phonon-limited resistivity, in the DFT code (12 atoms): 2,938 s on one H100."]}